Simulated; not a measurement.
{"what": "Modifying a surface, as before an etch: OH replaced by Cl, on hydroxylated monoclinic ZrO₂(001), with 7.5 bridging OH per nm²", "coverage": "6 exchanges in the cell, which is 5.6 per nm², or 3/2 for each (1×1) cell of the unreconstructed face", "series": "The coverage changes, through 1, 2, 4, 6 and 8 in the cell.", "method": "Plane-wave PAW DFT in our DFT code, with a smooth cutoff centred on 570 eV, a Γ-centred 2×2 mesh, a dipole correction, and Gaussian smearing of 0.02 eV, extrapolated to zero. Slabs and gases were relaxed in r²SCAN+rVV10. RPBE, rev-vdW-DF2 and HSE06 are single points on the r²SCAN+rVV10 structures and lattice, and of those only rev-vdW-DF2 has dispersion. The cell keeps the untreated lattice, so a modified layer can be strained. Energies have no zero-point, thermal or spin–orbit terms, and none is a barrier. Each slab's energy had a search for lower electronic states, spin-polarised ones included (a lighter one in HSE06). Each gas is the lowest of a few shapes, in each functional's own lowest spin, which needn't be the measured ground state.", "starting_surface": "Zr₃₂H₁₆O₇₂, over 107.3 Å². The slab was cut from the bulk crystal, with 4 trilayers, of which the lowest is held. Water was split on it, at places that were sought with the learned potential PET-MAD and ranked in r²SCAN+rVV10. Its back has the same ending, which is held too.", "search": "Basin hopping with short anneals, on the learned potentials PET-MAD-XS and PET-MAD-S (1.6), which have no spin, tried 9,755 structures, with the added atoms on the surface, in its bonds and beneath it. From the lowest, 400 more were tried on another learned potential. The lowest structures on like materials and with other added elements were also tried here, first on a learned potential. The surface's own atoms could move, but none was added or lost beyond the exchange, which fixes only the net composition. A structure didn't count if a molecule had come off (but for a hydride that hydrogen bonds hold), if two like added atoms had bonded, if one lay among the held atoms, or if it stood over 6 Å above the starting top. DFT calculated 20 of them and relaxed 20, with PET-MAD-S choosing the optimiser's steps. The lowest in this cell needn't be the real surface's form, nor one that it can reach.", "known_errors": "This surface's values haven't been checked against measurements. On elemental metals, r²SCAN+rVV10 overbound 14 measured adatoms by a mean 12% of their bonds (0.41 eV), and RPBE erred by 5%. Against nine measured enthalpies of reactions among main-group gases, the bare electronic energies were off by a mean 2% (0.16 eV) in r²SCAN+rVV10, 8% in RPBE, 5% in rev-vdW-DF2 and 2% in HSE06. Against four of tungsten's fluorides, which also lack spin–orbit coupling, r²SCAN+rVV10 overbound by a mean 7% (0.9 eV). Removal energies haven't been checked against measurements, and aren't etch rates. They can jump by several eV between coverages, with how well the hole heals. Of about 1,600 whose remaining atoms another calculation also reached, a fifth were over 10% lower with the rest in its lowest known form. RPBE's removal energies can be far below the others'. In one test each on Si, TiN and HfO₂, relaxing the slabs in RPBE at its own volume raised them by 1, 5 and 19% (up to 0.65 eV), which closed under a fifth of that difference. A second search, twice as hard and from another seed, ended over 0.05 eV a cell above or below the first in 3 of 78 plain overlayers, and in 33 of 76 rebuilt layers. Those 33 differed by a median 3% of the mean reaction energy (0.04 eV), and four by over 10%. On the same structures and one k-point, VASP differed from our DFT code by a mean 0.7% in both 173 reaction energies (0.01 eV) and 100 removal energies (0.03 eV).", "lowest_structure_in_r²SCAN+rVV10": "The added atoms lie on the surface, and break none of its back bonds. New bonds among the surface's own atoms: 1 Zr–O.", "reaction_energies_eV (negative is downhill)": [{"reaction": "OH(surface) + HCl(g) → Cl(surface) + H₂O(g)", "mean_from_the_starting_surface": {"r²SCAN+rVV10": 0.03, "RPBE": 0.12, "rev-vdW-DF2": 0.05, "HSE06": 0.08}, "methods_on_its_sign": "too near zero to tell", "mean_from_4_to_6_in_the_cell": {"r²SCAN+rVV10": 0.11, "RPBE": 0.47, "rev-vdW-DF2": 0.16, "HSE06": 0.31}}, {"reaction": "OH(surface) + 1/2 Cl₂(g) → Cl(surface) + 1/2 O₂(g) + 1/2 H₂(g)", "mean_from_the_starting_surface": {"r²SCAN+rVV10": 1.56, "RPBE": 1.57, "rev-vdW-DF2": 1.61, "HSE06": 1.71}, "methods_on_its_sign": "they agree"}], "taking_off_an_atom": {"about": "The energy to take one atom of the surface into the gas, alone or with ligands from within 5 Å. PET-MAD-S ranked up to 12 unlike atoms that have enough within that reach, mostly with only their own and the nearest others, and DFT relaxed what the easiest of those left behind. That had no further search, so each value is an upper bound on its reaction's energy in this cell. A lone atom was taken from a modified site. Bonds and moves are net changes, since a like atom can drop into the hole. Only these products were tried.", "from_this_surface": [{"leaves_as": "ZrCl₄(g)", "its_unpaired_electrons_in_r²SCAN+rVV10": 0, "energy_eV": {"r²SCAN+rVV10": 3.96, "RPBE": 0.1, "rev-vdW-DF2": 3.24, "HSE06": 2.18}, "methods_on_the_sign": "they agree", "bonds_cut": {"Zr–O": 5, "Zr–Cl": 8}, "net_bonds_gained_by_the_rest": {"Zr–O": 1, "Zr–Cl": 1}, "its_ligands": "It had 1 of its 4 ligands, but by the net change it left 1 of those behind, and took 4 from other atoms.", "atoms_tried": 6, "largest_move_of_the_rest_Å": 2.98}]}, "the_modified_layer": {"about": "All in r²SCAN+rVV10, as means over each group. For the surface's own atoms, two numbers are the values before and after the modification. Bonds are judged by distance. A back bond joins two of the starting surface's atoms, other than H and terminal groups, and counts as broken once it's 25% longer or another atom has gone into it. ICOHP (more negative for a stronger covalent bond, and not a bond energy) and the bond order ICOBI come from our DFT code's own, still provisional projection, and compare only between bonds of the same elements. Bader's charges are left out where their basins are in doubt. Löwdin's depend on the projection, and show only trends.", "added_atoms": [{"atoms": "5 Cl, bonded to 2 Zr", "height_over_those_Å": 1.86, "Bader_charge_e": -0.69, "Löwdin_charge_e": -0.33, "Cl–Zr": {"length_Å": 2.633, "range_Å": [2.54, 2.8], "ICOHP_eV": -2.98, "ICOBI": 0.47}}, {"atoms": "1 Cl, bonded to 1 Zr", "height_over_those_Å": 2.44, "Bader_charge_e": -0.67, "Löwdin_charge_e": -0.39, "Cl–Zr": {"length_Å": 2.451, "ICOHP_eV": -4.47, "ICOBI": 0.81}}], "lowest_and_highest_added_atom_over_the_starting_top_Å": [-0.2, 0.83], "mean_distance_to_the_nearest_like_added_atom_Å": {"Cl": 3.47}, "the_surface's_atoms": [{"atoms": "5 Zr, bonded to 1 Cl of the added atoms", "rise_Å": -0.11, "Bader_charge_e": [2.67, 2.64], "change_of_Löwdin_charge_e": -0.07, "back_bonds_an_atom": {"before": 6.6, "kept": 5.4, "lost_in_the_exchange": 1.2}, "kept_back_bonds": {"to": "O", "length_Å": [2.165, 2.124], "ICOHP_eV": [-4.03, -4.49], "ICOBI": [0.528, 0.593]}}, {"atoms": "3 Zr, bonded to 2 Cl of the added atoms", "rise_Å": -0.16, "Bader_charge_e": [2.66, 2.59], "change_of_Löwdin_charge_e": -0.13, "back_bonds_an_atom": {"before": 6.3, "kept": 4.3, "lost_in_the_exchange": 2.0}, "kept_back_bonds": {"to": "O", "length_Å": [2.161, 2.094], "ICOHP_eV": [-4.03, -4.73], "ICOBI": [0.521, 0.638]}}], "broken_back_bonds_in_the_cell": 0}, "levels_eV": {"about": "The edges are the highest filled and lowest empty levels on the mesh, from the vacuum over the top face. The whole slab's are often states of its untreated back, so the upper half's take only levels with a third or more of their weight above about the starting slab's middle, and can jump by 1 eV or more as a level crosses that share. They are a thin slab's, which may be surface states, and aren't the bulk's ionisation energy or electron affinity.", "edges": {"r²SCAN+rVV10": {"before": {"whole_slab": [-7.09, -2.69], "upper_half": [-7.09, -2.69]}, "after": {"whole_slab": [-7.48, -3.77], "upper_half": [-7.48, -3.77]}}, "HSE06": {"before": {"whole_slab": [-7.84, -2.32], "upper_half": [-7.84, -2.32]}, "after": {"whole_slab": [-8.09, -3.4], "upper_half": [-8.09, -3.4]}}}, "rise_of_the_vacuum_level_over_the_held_atoms'_potential": {"r²SCAN+rVV10": 0.96, "RPBE": 0.99, "rev-vdW-DF2": 0.9, "HSE06": 0.93}}, "other_structures": {"others_that_r²SCAN+rVV10_relaxed_to_within_0.01_to_0.2_eV_a_cell": 7, "some_with_other_sites_or_bonds (which needn't be the next lowest)": [{"r²SCAN+rVV10_energy_above_this_one_eV_a_cell": 0.1, "added_atoms": "5 Cl bonded to 2 Zr; 1 Cl bonded to 1 Zr. Broken bonds of the surface's own: 2. New ones: 1."}]}, "structure": {"about": "Relaxed in r²SCAN+rVV10, in Cartesian Å, and without its 79 deepest atoms.", "cell": [[10.255, 0.0, 0.0], [0.0, 10.464, 0.0], [0.0, 0.0, 31.0]], "added": ["Cl 4.32 0.12 14.38", "Cl 3.01 3.90 13.65", "Cl 0.20 9.20 13.50", "Cl 7.92 6.96 13.37", "Cl 7.79 1.08 13.35", "Cl 3.01 7.26 13.35"], "others": ["H 7.88 4.16 13.81", "H 2.38 1.23 13.67", "O 8.25 3.98 12.94", "O 2.32 1.21 12.70", "O 5.72 4.38 12.16", "O 5.82 9.56 12.04", "Zr 4.16 0.22 11.94", "Zr 4.07 5.37 11.87", "O 0.75 4.57 11.84", "Zr 9.25 5.36 11.72", "Zr 9.45 0.17 11.63", "Zr 6.90 2.92 11.53", "Zr 1.75 2.84 11.48", "Zr 6.78 8.07 11.36", "Zr 1.64 8.14 11.35", "O 5.23 1.75 11.29", "O 10.19 1.97 11.26", "O 10.23 7.10 11.17", "O 5.20 6.88 11.14", "O 0.93 9.99 10.90", "O 3.39 9.16 10.62", "O 3.34 3.96 10.55", "O 8.46 9.17 10.52", "O 8.46 3.96 10.42", "O 2.79 6.48 10.36", "O 2.92 1.29 10.28", "O 8.02 1.24 10.27", "O 7.98 6.46 10.24", "O 6.14 3.48 9.60"]}, "run_times": ["r²SCAN+rVV10 relaxation of the starting surface in our DFT code, with other functionals' single points (120 atoms): 1,897 s on 16 vCPUs (Intel Xeon).", "r²SCAN+rVV10 relaxations of a gas in our DFT code, with other functionals' single points, 6 runs (2 to 5 atoms): 29 to 800 s each on 8 vCPUs (AMD EPYC).", "relaxations with the treatment undone, on the learned potential PET-MAD-S (1.6): 314 s on 16 vCPUs (Intel Xeon).", "HSE06 single points in our DFT code, from r²SCAN+rVV10's states (120 atoms): 1,622 s on 32 vCPUs (AMD EPYC 9755).", "basin hopping on the learned potentials PET-MAD-XS and PET-MAD-S (1.6), 2 runs (114 atoms): 1,484 to 1,925 s each on 16 vCPUs (AMD EPYC, Intel Xeon).", "random changes to structures, with no calculation, 2 runs: 9 to 11 s each on 4 vCPUs (AMD EPYC).", "relaxations with a learned potential, and not DFT, 5 runs (114 atoms): 2 to 34 s each on one shared H100.", "r²SCAN+rVV10 relaxations of a coverage's candidates in our DFT code, with other functionals' single points (114 atoms): 8,336 s on 16 vCPUs (Intel Xeon).", "r²SCAN+rVV10 relaxations of the surfaces that products leave behind, in our DFT code, with other functionals' single points (109 atoms): 818 s on 16 vCPUs (AMD EPYC).", "HSE06 single points in our DFT code, from r²SCAN+rVV10's states (114 atoms): 76 s on one H100."]}